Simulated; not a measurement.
{"formula": "CdS", "space_group": "Fm-3m", "property": "point defect", "of": {"defect": "F on S's site"}, "method": {"name": "r²SCAN supercell at one k-point, searched from several starting structures in PBEsol, corrected for its size, and set against HSE06's band edges", "program": "VASP 6.6.1, with our DFT code for the band edges and the permittivity, and pydefect 0.10.1 for the correction"}, "notes": ["Charges from +1 to −1 were calculated, in a supercell of 54 atoms whose images lie 11.6 Å apart. There, at one mean-value k-point, away from Γ, VASP relaxed ten defect structures with PBEsol, and then, with r²SCAN, the best at each charge that the defect held. A relaxation stops, often at its first step in the second functional, once it is predicted to gain under 4 meV more in the first or 8 meV in the second, and that gain is counted. One that runs out of steps may have up to 50 meV left. The size correction (after Kumagai and Oba) uses a static permittivity of 29.", "Only the nearest neighbours are listed, so longer bonds may be left out.", "The remaining notes are on the crystal's structure and ground state.", "A real form can lie above another if it is made at high pressure or temperature. DFT can also misrank two forms, as r²SCAN puts rutile above anatase, and hcp Co above bcc."], "caution": "Some of these results are doubtful; see the notes after them.", "structure": {"cell": {"a": 5.453}, "sites": [["Cd", "4a", 0, 0, 0], ["S", "4b", 0.5, 0.5, 0.5]], "relaxed_in": "r²SCAN", "starting_structure": "a calculated one from the Materials Project"}, "values": {"host_band_gap_eV": 1.24, "stable_charges": [1, 0], "transition_levels": [{"charges": "+1/0", "above_valence_band_eV": 1.23, "below_conduction_band_eV": 0.0, "kind": "shallow donor"}], "formation_energy_with_fermi_level_at_valence_band_top_eV": {"+1": -1.16, "0": 0.07}, "formation_energy_with_fermi_level_in_mid_gap_eV": -0.54, "growth_for_these_energies": {"favours_the_defect": "most", "chemical_potentials_from_elements_at_0_K_eV": {"F": -3.74, "S": -1.46}, "in_equilibrium_with": ["elemental Cd", "solid CdF₂ from the Materials Project"]}}, "measured": ["Measured on CdS (P63mc): defect level below the conduction band 35.1 meV, or 0.0351 eV (for F, donor, S site).", "Measured on CdS (P63mc): defect level below the conduction band 35.1 meV (for F, donor).", "Measured on CdS (P63mc): defect level below the conduction band 35 meV (for F, donor, anion site).", "Measured on CdS (P63mc): defect level below the conduction band 35.1 meV (for F, donor, S site)."], "ground_state": {"method": "r²SCAN", "program": "our DFT code", "energy_above_hull_meV_per_atom": 80, "magnetic_order": "none"}, "notes_on_the_results": {"notes": ["Aligned by the mean electrostatic potential, HSE06's valence-band top lies 0.37 eV below r²SCAN's, and its conduction-band bottom 0.14 eV above r²SCAN's, whose gap is 0.73 eV with the supercell's settings. Unless it is said below, a deep level stays put while those edges move, so its depth changes by that edge's shift.", "The level (+1/0) is shallow: no deeper state of its electron was found by a search that began in PBEsol, and a hydrogen-like model with a calculated band mass of 0.23 free-electron masses binds it by under 0.01 eV.", "At a charge of +1, it has 3 Cd at 2.43 Å, where S had 6 Cd at 2.73 Å (of which 3 Cd are now 3.11 Å away), and lies 0.4 Å off the site.", "At a charge of −1 the extra electrons spread widely from each of the search's usual starting structures that settled in PBEsol, whose conduction band lies too low. So three distorted starting structures were relaxed again at a k-point where that band lies 0.35 eV higher. None gave a settled structure with those electrons localised in the gap. A DX centre isn't ruled out.", "F₂ is taken as no richer than at 1000 K and 1 bar, and all else is at 0 K. With the Fermi level less than 1.16 eV above the valence-band top its energy is below zero, so it would form until it had pushed the Fermi level back.", "The remaining notes are on the crystal's structure and ground state.", "The crystal lies 80 meV per atom above another structure of this formula, a measured one (COD 1011054) in space group P6_3mc.", "At its size, the gap in r²SCAN is typically 20 to 40% too narrow, by our tests, and can be under half the real one."], "on_the_method": {"known_error": "Twenty donors' levels were 0.15 eV from measured ones on average, but the seven deeper than 0.1 eV were 0.4 off and the worst 1.4; formation energies were 0.5 eV off for Schottky and Frenkel pairs, nearly all in halides, and a like calculation of neutral oxygen vacancies was 0.8 eV off."}}, "run_times": {"this_property": ["Our DFT code, r²SCAN single point (2 atoms, 6×6×6 k-mesh): 4 s on 4 vCPUs (Intel Xeon Platinum 8259CL).", "Our DFT code, HSE06 single point with band energies (2 atoms, 7×7×7 k-mesh, bands at 3 k-points): 32 s on 16 vCPUs (AMD EPYC).", "Our DFT code, r²SCAN single point with band energies (2 atoms, 432 k-points, bands at 4 k-points): 4 s on 4 vCPUs (AMD EPYC).", "Our DFT code, r²SCAN DFPT Γ-point phonons, permittivity and Born charges with their ground state (2 atoms, 7×7×7 k-mesh, further k-points of its own for the field's response): 11 s on 4 vCPUs (AMD EPYC).", "pydefect, finite-size charge corrections, 8 runs: 2 to 3 s each on 4 vCPUs (AMD EPYC), summing to 18 s.", "Its runs, timed or not, include those on the perfect crystal, and any on an element, but not those behind its hull of competing phases."]}}